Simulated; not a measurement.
{"material": "amorphous Sb₃₈S₆₂", "nominal_atomic_percent": {"S": 62.0, "Sb": 38.0}, "how_its_cells_were_made": "A learned potential (a NEP) made 4 melts of about 100 atoms. Molecular dynamics on the forces of r²SCAN+rVV10, by our DFT code at Γ and a low cutoff, cooled them from 1200 to 300 K at 14 K/ps, under 0.3 GPa. The same functional and build, without spin, then relaxed each glass's atoms and volume at 0 K. The load was chosen to bring six trial glasses near their measured densities when a learned potential cooled them. So fast a quench leaves more disorder than a real glass has, and keeps some of its melt's bonds. The composition may really crystallise or unmix.", "cell": "Number 4 of 4. One cell's values scatter about the glass's.", "atoms_in_the_cell": {"S": 62, "Sb": 38}, "structure": {"method": "A quench on DFT's forces, last relaxed in r²SCAN+rVV10 by our DFT code.", "cubic_cell_side_angstrom": 14.13, "positions_angstrom": {"S": [[3.59, 13.42, 13.16], [5.52, 14.03, 7.17], [10.16, 6.26, 6.56], [13.86, 10.83, 7.05], [10.17, 2.38, 0.64], [2.71, 7.55, 12.71], [6.95, 3.52, 13.95], [12.99, 3.62, 4.39], [9.19, 10.58, 9.44], [6.43, 5.89, 2.13], [13.5, 7.1, 6.66], [0.03, 6.28, 0.84], [9.7, 4.39, 9.6], [11.94, 10.53, 11.64], [2.28, 12.11, 9.85], [2.71, 1.85, 5.86], [10.31, 6.57, 0.63], [7.75, 8.86, 6.85], [7.09, 12.17, 12.71], [8.25, 2.16, 6.82], [12.22, 6.97, 3.45], [0.88, 12.07, 1.52], [2.08, 0.73, 2.13], [5.63, 8.94, 3.67], [5.92, 5.47, 7.9], [14.09, 13.78, 4.8], [10.49, 1.14, 4.31], [9.44, 7.49, 11.62], [7.99, 13.97, 9.63], [11.32, 12.41, 3.11], [8.23, 3.26, 10.5], [12.26, 5.34, 12.09], [1.26, 10.39, 10.27], [13.94, 1.42, 10.53], [2.74, 4.33, 0.9], [11.92, 13.66, 13.6], [4.59, 12.91, 3.99], [3.83, 5.74, 4.39], [3.92, 4.17, 11.84], [4.73, 2.48, 2.9], [11.9, 12.97, 9.16], [5.86, 7.07, 11.16], [4.32, 10.42, 6.42], [5.92, 1.4, 11.62], [8.65, 12.51, 6.27], [10.84, 7.22, 8.26], [6.12, 9.05, 0.22], [4.13, 8.47, 6.96], [2.27, 5.73, 7.53], [6.74, 0.41, 1.12], [9.87, 10.18, 0.29], [11.0, 9.81, 5.72], [4.72, 10.32, 11.17], [3.17, 1.05, 9.75], [14.07, 7.64, 9.83], [1.44, 8.49, 4.2], [13.71, 10.85, 0.49], [7.72, 11.36, 2.73], [9.55, 4.51, 3.73], [13.78, 2.61, 0.36], [4.38, 2.93, 6.31], [12.69, 1.58, 7.17]], "Sb": [[1.08, 9.04, 8.07], [3.69, 10.57, 3.99], [9.37, 8.13, 5.11], [12.41, 7.32, 13.59], [6.92, 9.67, 12.09], [6.84, 1.95, 8.84], [9.81, 5.29, 12.63], [9.48, 12.38, 1.33], [5.49, 12.5, 0.4], [13.82, 0.04, 2.34], [11.66, 4.7, 2.46], [3.69, 8.2, 10.54], [11.73, 1.25, 9.4], [8.12, 9.13, 1.73], [0.46, 10.79, 4.67], [4.69, 2.47, 13.52], [4.38, 7.15, 2.41], [1.12, 0.04, 8.92], [0.22, 6.31, 4.48], [6.07, 7.25, 5.97], [10.82, 3.29, 5.55], [3.95, 4.18, 8.46], [8.71, 6.72, 9.36], [2.33, 2.97, 3.07], [11.96, 10.05, 3.46], [0.85, 4.53, 13.43], [5.86, 4.34, 4.04], [11.77, 13.76, 5.78], [11.89, 1.98, 13.07], [3.41, 13.52, 6.06], [4.68, 13.46, 10.97], [13.58, 12.14, 12.49], [8.12, 1.42, 13.41], [10.3, 12.21, 10.9], [4.68, 6.11, 13.13], [7.36, 0.28, 5.45], [14.12, 5.59, 8.49], [7.39, 11.94, 8.33]]}}, "density": {"method": "The volume that r²SCAN+rVV10 gave in our DFT code, after its own quench.", "known_error": "It wasn't checked against measurements of glasses with Sb or Te.", "g_per_cm3": 3.89}, "thermal_conductivity": {"method": "Calculated by the harmonic theory of Allen and Feldman, in r²SCAN+rVV10 without spin, by our plane-wave PAW DFT code. That relaxed the cell's atoms again at its volume, to 0.003 eV/Å, and found its force constants by perturbation theory, at 300 eV and Γ. They were interpolated to 4×4×4 wavevectors, with the long-ranged forces of the Born charges. A mode's diffusivity sums its couplings to the others by the heat flux, and we gave that sum's delta function a Gaussian's standard deviation of 0.46 meV, which is four spacings of the lower half of the modes. The modes have Bose–Einstein statistics, and the structure is frozen at every temperature. Anharmonicity, the long free paths of sound waves, any electrons' heat and a film's interfaces are left out.", "known_error": "It usually reads low, and it failed its check on changes. For about 35 chalcogenide glasses and films at room temperature, it gave a median of about 0.75 of the measured value, and 0.6 to 1.15 for eight in ten. Most bulk selenides read about 0.7, as did Ge₂Sb₂Te₅, the best-measured film, while one laboratory's films and two Te-rich glasses mostly read high. It followed the changes among bulk Ge–Ga–Se glasses, but among like tellurides it did worse than assuming none. Other temperatures are unchecked, and many such glasses soften or crystallise below 600 K. Those checks were on cells that learned potentials had cooled, and none has tested cells that DFT cooled.", "at_300_k_w_per_m_k": 0.19, "along_x_y_and_z_at_300_k_w_per_m_k": [0.186, 0.206, 0.177], "by_temperature_w_per_m_k": {"100 K": 0.149, "150 K": 0.169, "200 K": 0.18, "250 K": 0.186, "300 K": 0.19, "400 K": 0.194, "500 K": 0.196, "600 K": 0.197}}, "dielectric_response": {"method": "Perturbation theory in r²SCAN+rVV10 by our DFT code, on one shifted k-point, with the ions' part from the harmonic modes at Γ. One soft mode can dominate that part in a cell.", "known_error": "These weren't checked against measurements, and defect levels in a quenched cell's gap can inflate them. In 99 chalcogenide cells the electronic constant was a median 6% above that of a method in VASP, and the static one 9%.", "electronic_dielectric_constant": 7.73, "static_dielectric_constant": 17.8, "mean_born_charges_e": {"S": -1.83, "Sb": 2.99}}, "run_times": ["r²SCAN+rVV10 relaxation, perturbation theory with a field and Allen–Feldman sums in our DFT code (100 atoms): 1,518 s on 16 vCPUs (Intel Xeon)."]}